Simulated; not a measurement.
{"formula": "GaCrAsO6", "space_group": "P4_2nm", "property": "band gap", "method": {"name": "HSE06, without phonons or spin–orbit coupling", "program": "dft", "known_error": "In our tests on 44 magnetic insulators of 3d metals, HSE06 missed the measured gap, mostly an edge of absorption, by 0.7 eV on average, and was usually too wide."}, "notes": ["The least direct gap is taken within one spin.", "HSE06's band edges were sought on its k-mesh, at points where the ground state's bands lie at or near their edges, and where its own levels pointed to a narrower gap. So a place that symmetry doesn't fix is usually taken from those bands, and is only rough.", "HSE06 can hold up moments and open a false gap in a compound that is really a metal, as many with one d electron or a mixed valence are.", "Coordinates of k are in the reciprocal axes of the conventional cell.", "The remaining notes are on the crystal's structure and ground state.", "r²SCAN+U can choose the wrong magnetic order, or give one to a crystal that really has none."], "structure": {"cell": {"a": 4.417, "c": 8.721}, "sites": [["Ga", "2a", 0, 0, 0], ["Cr", "2a", 0, 0, 0.3307], ["As", "2a", 0, 0, 0.6647], ["O", "4c", 0.1882, 0.1882, 0.5043], ["O", "4c", 0.1957, 0.1957, 0.8239], ["O", "4c", 0.206, 0.206, 0.1684]], "relaxed_in": "r²SCAN+U (U = 1 eV on Cr)", "starting_structure": "a calculated one from the Alexandria database"}, "values": {"band_gap_eV": 1.9, "gap_type": "indirect, but nearly direct", "valence_top_at": "Γ", "conduction_bottom_at": "near k = (0.22, 0, 0)", "least_direct_gap_eV": 1.92, "least_direct_gap_at": "Γ", "sizes_of_the_largest_moments_within_atomic_spheres_μB": {"Cr": 1.72}}, "ground_state": {"method": "r²SCAN+U", "program": "dft", "energy_above_hull_meV_per_atom": 36, "band_gap_eV": 0.38, "magnetic_order": "ferromagnetic"}, "notes_on_the_results": {"notes": ["Both edges belong to the majority spin."]}, "run_times": {"this_property": ["HSE06 single point with band energies (18 atoms, 75 k-points, bands at 7 k-points, spin-polarised): 59 s on 16 vCPUs (AMD EPYC)."]}}